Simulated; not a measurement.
{"formula": "CsNpVBr6", "space_group": "P312", "property": "refractive index and optical absorption", "method": {"name": "r²SCAN+U+rVV10 by independent particles, moved to HSE06's gap, without excitons, local fields, phonons or spin–orbit coupling", "program": "dft", "known_error": "We have no test on magnets, and in our tests on 54 other crystals with direct gaps over 1.2 eV, it missed the refractive index measured below the gap by 3% on average."}, "notes": ["Spin–orbit coupling, which is left out, splits a partly filled f shell, and may change the gap and this spectrum markedly.", "The onsets share the error of HSE06's gap. We have no test on such magnets, and in our tests on four magnetic dioxides of actinides HSE06 missed the measured gap by 0.3 eV on average.", "The remaining notes are on the crystal's structure and ground state.", "A partly filled 5f shell has several states in r²SCAN, and a calculation can end in one that is up to 0.1 eV per atom above the lowest, with another gap and another ranking of the magnetic orders.", "The ground state's moments on neptunium are the spins alone, without the orbital moments that spin–orbit coupling brings. The real moments on neptunium, and their order, may be quite different, or they may vanish.", "r²SCAN puts the filled 5f levels of neptunium too high and the empty ones too low, so the real gap may be much wider than r²SCAN's, as it was by 1.5 to 2 eV in our tests of three dioxides.", "With spin–orbit coupling a gap in r²SCAN+U+rVV10 is usually too narrow, so it needn't be nearer the real one than the gap without.", "r²SCAN+U+rVV10 can choose the wrong magnetic order, or give one to a crystal that really has none."], "caution": "Some of these results are doubtful; see the notes after them.", "values": {"refractive_index_at_long_wavelengths": 1.71, "electronic_permittivity": 2.91, "refractive_index_at_589_nm": 1.73, "refractive_index_at_589_nm_by_polarisation": {"across c": 1.75, "along c": 1.71}, "birefringence_at_long_wavelengths": 0.037, "birefringence_at_589_nm": 0.044, "abbe_number": 35, "onset_of_direct_absorption_at_1_per_μm_eV": 4.42, "onset_above_band_gap_eV": 0.67, "onset_of_direct_absorption_at_10_per_μm_eV": 4.99, "direct_absorption_at_589_nm_per_μm": 0, "efficiency_of_an_ideal_solar_cell_0.5_μm_thick_by_direct_absorption_percent": 0.0}, "structure": {"cell": {"a": 7.095, "c": 8.128}, "sites": [["Cs", "1a", 0, 0, 0], ["Np", "1d", "1/3", "2/3", 0.5], ["V", "1f", "2/3", "1/3", 0.5], ["Br", "6l", 0.3722, 0.0251, 0.3049]], "relaxed_in": "r²SCAN+U+rVV10 (U = 1 eV on V)", "starting_structure": "a calculated one from the Alexandria database"}, "ground_state": {"method": "r²SCAN+U+rVV10", "program": "dft", "energy_above_hull_meV_per_atom": 88, "magnetic_order": "antiferromagnetic"}, "notes_on_the_results": {"notes": ["Every transition is moved up by 1.86 eV, which makes the least direct gap 3.79 eV, as in HSE06. The band gap in HSE06 is 3.75 eV, and without phonons nothing is absorbed between the two.", "The transition across r²SCAN+U+rVV10's least direct gap is forbidden or nearly so: its Kane energy 2|p|²/m is under 0.01 eV. No transition at that point up to 3.0 eV higher has a mean Kane energy of 1 eV.", "Direct absorption that is under 1 per μm, but can still matter in a thick piece, begins at the least direct gap of 3.79 eV.", "Some polarisation reaches 1 per μm at 3.91 eV, but from 3.96 to 4.40 eV none does, and only at 4.90 eV do they all. By axis, it is first reached at 4.42 eV across c and 4.90 eV along c. In between, the strongest absorption falls back to 0.00 per μm, at 4.25 eV.", "Up to 11 eV, the mean ε₂, smoothed by 0.1 eV, has peaks of 1.3 at 5.2 eV, 0.58 at 6.2 eV, 3.8 at 8.5 eV and 4.1 at 10.0 eV.", "In a magnet one shift for all transitions is crude, and those within an ion's own shell, which colour many such crystals, are missing. Its magnetic order, with its orbitals, has less symmetry than the given structure, and so adds to any difference between polarisations. Domains, or warmth, would average that part out. With Np, spin–orbit coupling could lower the edge by anything from almost nothing to about 1.2 eV, and no value from this spectrum is corrected for that. If p, d or f levels of Np form a band edge, spin–orbit coupling mixes them, which can brighten a weak or forbidden transition, though not one that parity forbids, and can shrink the spread between polarisations. r²SCAN+U+rVV10 misplaces the f levels of Np, so the transitions from or to them are unreliable.", "The order of its spins splits polarisations that the given structure makes alike, so the spread of the onsets is unsure, and the birefringence may owe something to that order.", "A weaker band lies below the main absorption, and the onset at 1 per μm may be either's.", "The remaining notes are on the crystal's structure and ground state.", "In its magnetic order, a distortion strains the crystal by up to 1.3% and shifts atoms by up to 0.07 Å, which is averaged out in the structure that is given."]}, "run_times": {"this_property": ["HSE06 single point with band energies, 2 runs (18 atoms, 12 k-points, bands at 3 k-points, spin-polarised): 4.5 to 7.5 min each on 32 vCPUs (Intel Xeon).", "PBEsol+U single point, 3 runs (18 atoms, 4 k-points, spin-polarised): 24 s to 2.0 min each on 4 vCPUs (Intel Xeon), summing to 3.1 min.", "PBEsol+U search for the lowest filling of the orbitals (18 atoms, 4 k-points, spin-polarised, light settings): 66 s on 4 vCPUs (Intel Xeon).", "r²SCAN+U+rVV10 single point with independent-particle optics, 2 runs (18 atoms, 72 k-points, spin-polarised): 94 s (1 k-point for the optics, 73 empty bands) and 41 min (152 empty bands, k·p interpolation between the k-points) on 16 vCPUs.", "Together these used 18 vCPU-hours."]}}